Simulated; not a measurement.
{"material": "amorphous Si oxynitride with 18% N", "nominal_atomic_percent": {"N": 11.65, "O": 53.07, "Si": 35.28}, "how_its_cells_were_made": "The learned potential PET-MAD-S 1.6 cooled 6 melts of about 102 atoms (starting temperature 3800 to 4500 K) at 84 to 99 K/ps, with its pressure corrected to DFT's, to 45% of their starting temperature, and then to 300 K in a few ps. VASP, in r²SCAN+rVV10 without spin, then relaxed each glass's atoms and volume at 0 K. Springs kept the hot anions from pairing. So fast a quench leaves more disorder than a real glass has, and the composition may really crystallise or unmix.", "cell": "Number 3 of 6. One cell's values scatter about the glass's.", "atoms_in_the_cell": {"N": 12, "O": 54, "Si": 36}, "structure": {"method": "A learned potential's quench, last relaxed in r²SCAN+rVV10 by our DFT code.", "cubic_cell_side_angstrom": 11.061, "positions_angstrom": {"N": [[3.61, 1.87, 2.45], [3.62, 4.71, 7.93], [0.82, 2.23, 3.27], [1.76, 3.97, 9.97], [2.45, 6.34, 0.88], [4.2, 8.15, 8.06], [5.19, 2.28, 8.65], [6.11, 0.35, 2.44], [1.65, 9.43, 8.47], [5.16, 0.73, 5.12], [10.86, 4.88, 3.54], [9.39, 4.23, 6.27]], "O": [[8.41, 5.05, 4.06], [1.5, 4.17, 1.5], [5.82, 0.58, 10.68], [2.43, 0.76, 4.74], [2.06, 7.18, 3.87], [4.7, 9.42, 3.55], [0.02, 5.89, 10.81], [10.2, 0.05, 8.99], [0.76, 1.69, 0.23], [9.46, 2.65, 4.04], [7.48, 4.79, 1.46], [3.25, 1.9, 6.93], [7.78, 1.5, 8.73], [7.95, 7.47, 5.24], [10.8, 7.56, 8.68], [2.55, 8.86, 2.0], [2.1, 6.5, 8.75], [6.64, 8.5, 9.49], [10.11, 2.7, 8.46], [7.49, 9.74, 0.51], [1.46, 1.2, 8.88], [10.18, 3.34, 1.43], [4.56, 7.32, 1.81], [0.74, 9.34, 4.93], [6.53, 6.49, 3.31], [4.07, 10.75, 9.01], [6.74, 5.22, 5.83], [3.34, 1.74, 10.52], [5.01, 3.35, 6.04], [1.34, 7.4, 6.51], [0.3, 7.26, 2.06], [7.12, 9.92, 4.58], [10.18, 0.22, 4.5], [7.27, 3.92, 7.93], [3.41, 10.29, 6.58], [10.56, 7.18, 4.56], [8.94, 7.53, 10.39], [5.88, 2.85, 3.63], [0.33, 0.03, 6.78], [7.36, 2.53, 5.73], [6.9, 7.23, 0.79], [9.58, 5.29, 8.81], [4.37, 6.45, 10.12], [8.97, 6.81, 2.34], [9.2, 1.66, 10.74], [5.93, 2.58, 1.15], [6.77, 8.92, 6.98], [9.98, 0.84, 2.03], [9.29, 9.52, 6.12], [4.84, 9.68, 0.88], [4.93, 4.89, 0.91], [5.86, 6.43, 8.01], [0.74, 4.51, 7.51], [6.89, 3.73, 10.28]], "Si": [[1.82, 2.18, 10.17], [4.26, 6.37, 8.5], [2.38, 1.63, 3.4], [9.34, 1.44, 9.16], [10.35, 1.42, 3.5], [9.65, 4.17, 4.57], [7.79, 8.99, 5.73], [0.33, 3.7, 2.46], [10.65, 10.26, 5.61], [1.91, 7.37, 2.2], [0.65, 10.94, 8.35], [3.36, 9.64, 8.07], [10.37, 6.51, 3.1], [4.13, 6.26, 0.64], [10.06, 6.55, 9.72], [6.79, 2.8, 8.97], [5.95, 8.07, 8.09], [10.3, 1.85, 0.8], [2.0, 4.83, 8.48], [6.29, 4.03, 0.67], [7.54, 8.28, 10.8], [7.66, 3.99, 6.41], [4.58, 1.05, 9.72], [1.2, 7.79, 8.09], [1.4, 5.13, 0.2], [6.15, 10.65, 0.86], [10.21, 4.18, 7.78], [5.87, 2.32, 5.13], [4.18, 8.86, 2.1], [7.47, 6.31, 1.98], [4.26, 3.13, 7.45], [5.78, 10.6, 3.94], [3.59, 0.66, 5.89], [0.97, 7.75, 4.96], [5.27, 1.91, 2.43], [7.33, 6.12, 4.65]]}}, "density": {"method": "The volume that VASP's r²SCAN+rVV10 gave after the learned potential's quench.", "known_error": "It was 4% from the measured density (root mean square) in 45 oxide glasses and dense films.", "g_per_cm3": 2.51}, "thermal_conductivity": {"method": "Calculated by the harmonic theory of Allen and Feldman, in r²SCAN+rVV10 without spin, by our plane-wave PAW DFT code. That relaxed the cell's atoms again at its volume, to 0.003 eV/Å, and found its force constants by perturbation theory, at 500 eV and Γ. They were interpolated to 4×4×4 wavevectors, with the long-ranged forces of the Born charges. A mode's diffusivity sums its couplings to the others by the heat flux, and we gave that sum's delta function a Gaussian's standard deviation of 1.6 meV, which is four spacings of the lower half of the modes. The modes have Bose–Einstein statistics, and the structure is frozen at every temperature. Anharmonicity, the long free paths of sound waves, any electrons' heat and a film's interfaces are left out.", "known_error": "It usually reads low, and it failed its check on films. For about 55 bulk oxide glasses at room temperature, it gave a median 0.8 of the measured value, and 0.65 to 1.1 for eight in ten. About a quarter of those were measured as diffusivities, which we multiplied by our own heat capacities. For 19 oxide and nitride films the median was 0.8 too, but that range was 0.5 to 1.6, and it predicted the changes between one laboratory's films no better than assuming none. In–Zn and In–Ga–Zn oxides read 0.45 to 0.75, and no oxide of Hf or Zr could be checked. Other temperatures are nearly unchecked, and the cold values can be much lower still, as Si₃N₄'s was at 100 K.", "at_300_k_w_per_m_k": 1.04, "along_x_y_and_z_at_300_k_w_per_m_k": [0.936, 0.991, 1.2], "by_temperature_w_per_m_k": {"100 K": 0.464, "150 K": 0.681, "200 K": 0.838, "250 K": 0.954, "300 K": 1.04, "400 K": 1.16, "500 K": 1.24, "600 K": 1.29}}, "dielectric_response": {"method": "Perturbation theory in r²SCAN+rVV10 by our DFT code, on a shifted 2×2×2 mesh, with the ions' part from the harmonic modes at Γ. One soft mode can dominate that part in a cell.", "known_error": "These weren't themselves checked against measurements. In 356 oxide cells both constants were a median 2% above those of a method in VASP, whose static constant erred by about 25% against measured oxides. That one was 1.6 to 1.8 times too high for five of nine films with much La or Zr, and only 0.4 to 0.6 of the four highest measured constants, those of Nb₂O₅, SrTa₂O₆, LaLuO₃ and a bismuth borate.", "electronic_dielectric_constant": 2.53, "static_dielectric_constant": 5.01, "mean_born_charges_e": {"N": -2.01, "O": -1.71, "Si": 3.23}}, "run_times": ["r²SCAN+rVV10 relaxation, perturbation theory with a field and Allen–Feldman sums in our DFT code (102 atoms): 366 s on 16 vCPUs (AMD EPYC)."]}